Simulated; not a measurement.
{"formula": "HfTiMoCu", "space_group": "P4mm", "property": "relaxed structure and formation energy", "method": {"name": "r²SCAN", "program": "dft", "known_error": "On alloys and other crystals with few anions or none in our tests, it missed measured formation enthalpies by 0.05 eV per atom and volumes by 1.5% on average. Its competing phases and elements may have used any of our builds. Put on one zero, their energies agreed within 0.13 meV per atom in nine of ten, but about one magnetic run in fifty ended in another state."}, "notes": ["A learned potential took the relaxation's first steps, and DFT finished it. No distortion of lower symmetry was looked for, except any that an order of spins or orbitals brings, so the crystal may be unstable against one.", "The values with spin–orbit coupling rest on a further run, with no atom moved. All the others leave it out.", "The hull is built from a list of measured and predicted phases of these elements, in the same method. Most of those were relaxed by a learned potential and then loosely by DFT, which in a few left the potential's cell as it was.", "In our tests the cohesive energies of 22 transition metals missed by 0.4 eV per atom on average, and a compound carries its elements' errors in proportion.", "The states at the Fermi level are averaged over about 0.1 eV.", "Our list of phases has no other structure of this formula, so none was compared."], "structure": {"cell": {"a": 3.255, "c": 6.159}, "sites": [["Hf", "1a", 0, 0, 0], ["Ti", "1a", 0, 0, 0.4906], ["Mo", "1b", 0.5, 0.5, 0.2636], ["Cu", "1b", 0.5, 0.5, 0.7375]], "relaxed_in": "r²SCAN", "before_relaxation": {"source": "a calculated one from the Alexandria database", "space_group": "P4mm", "cell": {"a": 3.277, "c": 6.176}, "sites": [["Hf", "1a", 0, 0, 0], ["Ti", "1a", 0, 0, 0.4886], ["Mo", "1b", 0.5, 0.5, 0.2628], ["Cu", "1b", 0.5, 0.5, 0.7361]]}}, "values": {"formation_energy_eV_per_atom": -0.115, "energy_above_hull_meV_per_atom": 35, "cohesive_energy_eV_per_atom": 5.26, "band_gap_eV": 0.0, "states_at_fermi_level_per_eV_per_atom": 0.86, "unenhanced_sommerfeld_coefficient_mJ_per_K2_per_mol_of_atoms": 2.03, "density_g_per_cm3": 9.82, "volume_Å3_per_atom": 16.31, "magnetic_order": "none", "formation_energy_with_spin_orbit_eV_per_atom": -0.117, "band_gap_with_spin_orbit_eV": 0.0, "states_at_fermi_level_with_spin_orbit_per_eV_per_atom": 0.87, "dimensions_of_bonding": 3, "is_polar": true, "nearest_neighbours_Å": {"Ti–Mo": 2.69, "Ti–Cu": 2.76, "Hf–Cu": 2.81}, "neighbours": {"Hf": "4 Cu at 2.81 Å, 4 Mo at 2.82 Å, 2 Ti at 3.02 and 3.14 Å and 4 Hf at 3.25 Å", "Ti": "4 Mo at 2.69 Å, 4 Cu at 2.76 Å, 2 Hf at 3.02 and 3.14 Å and 4 Ti at 3.25 Å", "Mo": "4 Ti at 2.69 Å, 4 Hf at 2.82 Å, 2 Cu at 2.92 and 3.24 Å and 4 Mo at 3.25 Å", "Cu": "4 Ti at 2.76 Å, 4 Hf at 2.81 Å, 2 Mo at 2.92 and 3.24 Å and 4 Cu at 3.25 Å"}, "lowest_mixture_of_other_formulas": [{"formula": "Ti2Cu", "space_group": "I4/mmm", "share_of_atoms": 0.375, "formation_energy_eV_per_atom": -0.117, "structure_is_from": "the Materials Project"}, {"formula": "HfMo2", "space_group": "Fd-3m", "share_of_atoms": 0.375, "formation_energy_eV_per_atom": -0.166, "structure_is_from": "the Materials Project"}, {"formula": "Hf7Cu10", "space_group": "Cmce", "share_of_atoms": 0.164, "formation_energy_eV_per_atom": -0.19, "structure_is_from": "the Materials Project"}, {"formula": "Hf2Cu", "space_group": "I4/mmm", "share_of_atoms": 0.086, "formation_energy_eV_per_atom": -0.153, "structure_is_from": "the Materials Project"}], "energy_above_that_mixture_meV_per_atom": 35}, "notes_on_the_results": {"notes": ["The formation energy is relative to hcp Hf, ω-Ti (lower in r²SCAN than its usual form), bcc Mo and fcc Cu.", "No lower state came from starting with parallel or opposed spins."]}, "run_times": {"relaxation_and_ground_state": ["The learned potential PET-MAD, first guess at the structure, which DFT may not use (4 atoms): 11 s on 4 vCPUs (AMD EPYC).", "r²SCAN single point, 15 runs: from 9 s (4 atoms, 512 k-points, light settings) to 32 s (8 atoms, 243 k-points, spin-polarised, light settings) on 4 vCPUs (AMD EPYC), summing to 4.8 min.", "r²SCAN relaxation (4 atoms, 576 k-points, 6 steps): 23 s on 4 vCPUs (AMD EPYC).", "r²SCAN relaxation (4 atoms, 3,150 k-points, 6 steps): 21 s on 16 vCPUs (AMD EPYC).", "r²SCAN single point with band energies (4 atoms, 648 k-points, bands at 306 k-points): 18 s on 4 vCPUs (AMD EPYC).", "r²SCAN single point with density of states (4 atoms, 2,250 k-points): 26 s on 4 vCPUs (AMD EPYC).", "r²SCAN+SOC single point with density of states (4 atoms, 2,250 k-points): 22 s on 16 vCPUs (AMD EPYC).", "Together these used 36 vCPU-minutes."]}}